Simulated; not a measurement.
{"material": "amorphous Hf₇₁Al₂₂Sc₇ oxynitride with 25% N", "family": "amorphous high-κ oxides", "design": {"base": "Hf", "second": "Al", "second_percent": 22, "third": "Sc", "third_percent": 7, "fourth": null, "fourth_percent": 0, "nitrogen": 25}, "nominal_atomic_percent": {"Al": 8.31, "Hf": 26.8, "N": 15.56, "O": 46.69, "Sc": 2.64}, "method": "One cell of this glass, which learned potentials quenched from the melt and DFT then relaxed. One cell's values scatter about the glass's. Springs kept the hot anions from pairing. So fast a quench leaves more disorder than a real glass has, and the composition may really crystallise or unmix. VASP then calculated the cells in r²SCAN+rVV10 at one k-point, without spin. A cell counts as relaxed if no force is over 0.15 eV/Å. A learned potential proposes how the ions follow a strain or a field, and directions in which it slides are pinned. That can leave one cell's modulus a fifth too high. The moduli are Voigt's averages, an upper bound. Neighbours are counted within 1.32 times the cation's usual distance to its three nearest anions, and their means are over the cations. The mean bond length averages each kind of bond's median. The formation energy is from the elements' crystals and molecules, whose runs had their own cutoff and k-meshes, with no correction. The electrons' responses are plain r²SCAN's. The spectrum is of independent electrons on a finer mesh, with the empty bands raised by HSE06's shift. Tauc's line is fitted where α is 30,000 to 200,000 per cm, and no gap is given where it ends well below the cells' lowest transitions. The index is at 633 nm, from ε∞ in a finite field, with that spectrum's dispersion.", "check_against_measurements": {"summary": "Against measurements on dense films and bulk glasses of oxides and oxynitrides, this method's mean error, and its root-mean-square error in a change, were: density 1% low and 5% (45 cases); Young's modulus 18% low and 21% (29 cases); index 1% high and 3% (34 cases); dielectric constant κ 3% low and 37% (76 cases); Tauc gap 13% low and 23% (31 cases, and 1 with no value). Over amorphous materials of all sorts, they were 1% high and 2% for 50 bond lengths, and 1% high and 13% for 53 coordination numbers. No formation energy or thermal conductivity was compared.", "properties": {"density": {"bar": "met", "least_change_taken_as_resolved": "12%"}, "Young's modulus": {"bar": "missed, with an error in a change of 21% (23% among films), against a bar of 11% and 64% for predicting no change", "least_change_taken_as_resolved": "26%"}, "refractive index": {"bar": "missed, with an error in a change of 4.1% among films, against a bar of 3.5% and 19% for predicting no change", "least_change_taken_as_resolved": "7%"}, "dielectric constant κ": {"bar": "missed, with an error in a change of 37% (45% among films), against a bar of 15% and 90% for predicting no change", "least_change_taken_as_resolved": "57%"}, "Tauc gap": {"bar": "missed, with an error in a change of 23%, against a bar of 9% and 39% for predicting no change", "least_change_taken_as_resolved": "26%"}, "mean bond length": {"bar": "missed, with an error in a change of 2.7% among films, against a bar of 2% and 22% for predicting no change", "least_change_taken_as_resolved": "4%"}, "mean coordination number": {"bar": "missed, with an error in a change of 13% (15% among films), against a bar of 10% and 69% for predicting no change", "least_change_taken_as_resolved": "17%"}}}, "atoms_in_the_cell": {"Al": 8, "Hf": 26, "N": 15, "O": 46, "Sc": 3}, "density_g_per_cm3": 7.99, "youngs_modulus_gpa": 158.757, "mean_coordination": 5.595, "mean_bond_length_angstrom": 2.066, "formation_energy_ev_per_atom": -3.107, "static_dielectric_constant": 15.861, "refractive_index": 2.16, "tauc_gap_ev": 3.866, "bulk_modulus_gpa": 136.356, "shear_modulus_gpa": 60.782, "electronic_dielectric_constant": 4.472, "hse06_gap_between_levels_at_gamma_ev": 3.788, "failures": [], "structure_from_the_learned_potential": {"cubic_cell_side_angstrom": 10.734, "positions_angstrom": {"Al": [[1.539, 5.009, 8.692], [6.423, 10.577, 6.202], [0.314, 7.24, 4.241], [10.653, 3.201, 9.958], [4.879, 3.584, 3.571], [4.258, 6.31, 8.712], [6.178, 3.631, 9.309], [3.703, 1.4, 6.717]], "Hf": [[6.066, 8.663, 3.315], [8.412, 6.158, 3.76], [8.506, 6.123, 9.902], [3.355, 4.147, 0.603], [10.588, 1.037, 1.838], [2.476, 4.825, 5.848], [5.008, 1.278, 0.808], [8.365, 3.744, 1.236], [6.948, 0.988, 3.054], [6.098, 5.645, 6.034], [5.939, 5.989, 1.037], [9.642, 2.379, 4.524], [0.537, 2.345, 7.06], [1.502, 7.925, 8.222], [4.248, 8.043, 6.35], [2.225, 9.6, 0.994], [7.78, 1.201, 10.16], [8.27, 8.92, 0.986], [0.678, 4.497, 3.316], [2.784, 1.735, 3.314], [3.211, 6.383, 2.826], [7.083, 2.86, 6.516], [0.43, 6.434, 0.872], [10.576, 10.378, 9.734], [9.918, 9.788, 6.077], [9.812, 5.195, 6.629]], "N": [[1.799, 6.156, 4.332], [0.765, 2.355, 3.132], [7.094, 4.694, 10.484], [9.629, 2.106, 0.382], [10.276, 6.351, 2.801], [0.326, 1.458, 8.851], [7.046, 2.1, 1.16], [4.973, 1.796, 2.999], [3.844, 10.383, 0.273], [4.579, 4.788, 2.192], [0.449, 3.98, 5.402], [9.917, 4.819, 0.116], [3.298, 0.537, 8.24], [1.898, 5.086, 1.713], [6.712, 10.065, 1.818]], "O": [[0.344, 8.988, 4.55], [5.708, 3.888, 5.089], [10.127, 9.85, 1.201], [3.104, 2.222, 1.221], [5.508, 6.805, 7.575], [5.993, 0.458, 9.834], [3.154, 5.184, 7.904], [7.094, 7.443, 0.063], [6.386, 10.278, 4.486], [3.128, 3.613, 4.221], [7.303, 5.231, 2.356], [3.036, 0.748, 5.155], [2.057, 7.719, 1.777], [4.73, 2.901, 10.127], [9.191, 2.903, 6.585], [8.131, 10.352, 6.518], [7.96, 7.92, 2.771], [9.709, 6.89, 5.384], [0.976, 6.137, 7.189], [4.418, 5.715, 10.334], [10.695, 0.85, 5.742], [8.009, 4.927, 5.547], [10.644, 9.248, 7.834], [4.154, 6.094, 5.456], [8.689, 6.097, 7.993], [4.933, 7.457, 2.133], [9.114, 0.854, 3.206], [7.612, 2.082, 4.725], [8.573, 10.109, 9.886], [5.387, 9.492, 7.069], [1.224, 0.554, 0.334], [9.672, 7.565, 0.029], [7.419, 2.457, 8.648], [5.588, 1.421, 6.554], [3.546, 7.957, 8.546], [1.796, 3.618, 9.926], [2.043, 10.577, 2.804], [4.091, 8.681, 4.39], [6.02, 4.256, 7.64], [1.337, 9.013, 9.942], [2.331, 8.62, 6.426], [9.304, 3.918, 3.188], [6.622, 7.15, 4.762], [0.036, 4.067, 8.264], [1.426, 6.426, 9.711], [2.518, 2.832, 6.819]], "Sc": [[2.328, 9.675, 4.628], [4.554, 9.996, 9.052], [2.459, 1.524, 9.742]]}}, "structure_relaxed_by_dft": {"cubic_cell_side_angstrom": 10.726, "positions_angstrom": {"Al": [[1.498, 5.045, 8.694], [6.399, 10.561, 6.181], [0.302, 7.241, 4.241], [10.654, 3.196, 9.937], [4.903, 3.579, 3.562], [4.219, 6.3, 8.695], [6.161, 3.638, 9.293], [3.71, 1.374, 6.713]], "Hf": [[6.073, 8.645, 3.297], [8.405, 6.142, 3.751], [8.493, 6.108, 9.88], [3.336, 4.16, 0.618], [10.614, 1.031, 1.852], [2.515, 4.771, 5.811], [5.01, 1.287, 0.812], [8.379, 3.75, 1.239], [6.965, 0.971, 3.057], [6.113, 5.631, 6.025], [5.93, 5.979, 1.026], [9.637, 2.387, 4.528], [0.542, 2.333, 7.049], [1.496, 7.949, 8.232], [4.225, 8.016, 6.329], [2.224, 9.597, 1.007], [7.782, 1.216, 10.151], [8.286, 8.901, 0.974], [0.683, 4.51, 3.31], [2.798, 1.729, 3.319], [3.231, 6.411, 2.889], [7.079, 2.849, 6.515], [0.447, 6.464, 0.867], [10.582, 10.378, 9.736], [9.898, 9.767, 6.076], [9.796, 5.196, 6.634]], "N": [[1.78, 6.153, 4.371], [0.776, 2.366, 3.149], [7.1, 4.676, 10.486], [9.648, 2.11, 0.386], [10.263, 6.362, 2.79], [0.343, 1.479, 8.859], [7.064, 2.086, 1.166], [4.979, 1.796, 2.982], [3.855, 10.371, 0.283], [4.581, 4.798, 2.196], [0.46, 3.966, 5.417], [9.927, 4.828, 0.109], [3.295, 0.516, 8.245], [1.914, 5.123, 1.739], [6.716, 10.039, 1.811]], "O": [[0.324, 8.988, 4.549], [5.708, 3.869, 5.092], [10.155, 9.825, 1.203], [3.101, 2.231, 1.22], [5.463, 6.788, 7.547], [6.005, 0.444, 9.833], [3.087, 5.227, 7.843], [7.108, 7.426, 0.061], [6.331, 10.265, 4.47], [3.148, 3.605, 4.214], [7.301, 5.227, 2.338], [3.053, 0.727, 5.147], [2.051, 7.743, 1.845], [4.727, 2.897, 10.121], [9.19, 2.889, 6.582], [8.111, 10.35, 6.493], [7.957, 7.905, 2.753], [9.685, 6.878, 5.375], [0.838, 6.223, 7.285], [4.431, 5.676, 10.298], [10.689, 0.833, 5.749], [8.003, 4.894, 5.52], [10.633, 9.274, 7.843], [4.169, 6.07, 5.377], [8.551, 5.987, 7.963], [4.933, 7.466, 2.099], [9.118, 0.866, 3.195], [7.61, 2.058, 4.73], [8.584, 10.114, 9.902], [5.352, 9.475, 7.032], [1.241, 0.558, 0.329], [9.685, 7.568, 10.699], [7.401, 2.46, 8.635], [5.579, 1.406, 6.551], [3.544, 7.958, 8.533], [1.797, 3.649, 9.919], [2.008, 10.601, 2.802], [4.04, 8.622, 4.346], [5.982, 4.244, 7.627], [1.347, 9.008, 9.962], [2.312, 8.624, 6.423], [9.298, 3.934, 3.195], [6.625, 7.149, 4.753], [0.043, 4.058, 8.249], [1.506, 6.439, 9.752], [2.54, 2.805, 6.822]], "Sc": [[2.307, 9.66, 4.62], [4.568, 9.967, 9.06], [2.465, 1.55, 9.72]]}}, "run_times": ["melt and quench on the learned potential PET-MAD-S 1.6 (with VASP's single points, to correct its pressure), 6 runs (98 to 103 atoms): 4,948 to 5,575 s each on 4 vCPUs (Intel Xeon).", "r²SCAN+rVV10 relaxation in VASP, 6 runs (98 to 103 atoms): 362 to 1,461 s each on 16 vCPUs (AMD EPYC, Intel Xeon).", "r²SCAN response to a field in VASP, 4 runs (98 to 103 atoms): 1,671 to 4,203 s each on 16 vCPUs (AMD EPYC).", "r²SCAN+rVV10 force constants in VASP, 4 runs (98 to 103 atoms): 731 to 969 s each on 16 vCPUs (AMD EPYC).", "r²SCAN+rVV10 elastic constants in VASP, 6 runs (98 to 103 atoms): 872 to 1,999 s each on 16 vCPUs (AMD EPYC).", "HSE06 levels in VASP, 4 runs (98 to 103 atoms): 245 to 318 s each on 16 vCPUs (AMD EPYC).", "r²SCAN optical spectrum in VASP, 4 runs (98 to 103 atoms): 782 to 1,816 s each on 16 vCPUs (AMD EPYC)."]}